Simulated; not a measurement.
{"formula": "Sc4IrPd2Zn", "space_group": "R-3m", "property": "orbital make-up of the electronic states", "method": {"name": "r²SCAN, with Löwdin's projections of the states", "program": "our DFT code", "known_error": "In our tests on 61 crystals, our DFT code and VASP agreed within 0.05 eV on a centre and 1 point on a share nine times in ten, but another choice of orbitals often changes a share by 10 to 60% of itself, and typically moves a centre by 0.1 eV, or by 0.3 for an early metal's d and 0.7 for a metal's p."}, "notes": ["Our DFT code projects the states on free atoms' orbitals, made orthogonal by Löwdin's method, and our own script averages over energy, so counts and shares are approximate.", "A shell's centre is the mean energy of the middle 80% of its filled states, over all its element's atoms, and its marks are the means around their 10% and 90% points. Its count includes its share of the bonds, so a formally empty shell has one too.", "In our tests against measurement (in arXiv:1505.05245 and arXiv:2007.11150), r²SCAN put the d states of Zn and Cd 1.6 to 3.2 eV too high.", "Energies are from the Fermi level, and states are counted down to −12 eV, or −17 for Sc 3d and Zn 3d. A shell may have gaps between its marks, so its centre is a mean and needn't be a level. Weight in a distant band can pull a mark far out, and the centre too.", "Densities of states are of both spins, and are converged to about 5%, except beside narrow peaks and in dips. Those at the Fermi level are averaged over about 0.1 eV, so beside a steep edge they take in its tail.", "The rest of the states lies in shells that aren't named, such as most elements' outer s, or in no orbital, as between the atoms. Most metals' empty p shells aren't projected on, so their neighbours' counts and shares take in part of that weight.", "The d shell of Sc is wide enough to take in part of the neighbours' states, so its weight in the filled states and at the Fermi level can be too high.", "These states are calculated without spin–orbit coupling, which would split Ir 5d."], "values": {"filled_shells": {"Sc 3d": {"electrons_per_atom": 1.9, "centre_eV": -2.35, "lower_mark_eV": -4.6, "upper_mark_eV": -0.4}, "Ir 5d": {"electrons_per_atom": 8.1, "centre_eV": -2.95, "lower_mark_eV": -4.2, "upper_mark_eV": -1.9}, "Pd 4d": {"electrons_per_atom": 9.3, "centre_eV": -3.66, "lower_mark_eV": -4.4, "upper_mark_eV": -2.4}, "Zn 3d": {"electrons_per_atom": 9.9, "centre_eV": -7.4, "lower_mark_eV": -7.4, "upper_mark_eV": -7.4}}, "states_at_the_fermi_level_per_eV_per_atom": 0.54, "mean_states_per_eV_per_atom_in_ranges_from_the_fermi_level": {"−1.5 to 0 eV": 0.5, "−0.3 to 0 eV": 0.55, "0 to 0.3 eV": 0.48, "0 to 1.5 eV": 0.78}, "shares_at_the_fermi_level_percent": {"Sc 3d": 49, "Pd 4d": 11, "Ir 5d": 5, "the rest": 34}, "states_at_the_fermi_level_per_eV_per_atom_of_its_element": {"Sc 3d": 0.53, "Ir 5d": 0.22, "Pd 4d": 0.24, "Zn 3d": 0.009}}, "structure": {"cell": {"a": 4.634, "c": 22.843}, "sites": [["Sc", "6c", 0, 0, 0.1212], ["Sc", "6c", 0, 0, 0.3719], ["Ir", "3a", 0, 0, 0], ["Pd", "6c", 0, 0, 0.2485], ["Zn", "3b", 0, 0, 0.5]], "relaxed_in": "r²SCAN", "starting_structure": "a calculated one from the Alexandria database"}, "ground_state": {"method": "r²SCAN", "program": "our DFT code", "energy_above_hull_meV_per_atom": 4, "magnetic_order": "none"}, "notes_on_the_results": {"notes": ["Within 1.5 eV of the Fermi level the density of states, per eV and atom and averaged over about 0.1 eV, is highest (1.20) at the upper end of that range. Within 1.5 eV of the Fermi level it is lowest (0.40) at −1.10 eV."]}, "run_times": {"this_property": ["Our DFT code, r²SCAN single point with density of states (8 atoms, 9×9×9 k-mesh, 17×17×17 k-mesh for the density of states): 31 s on 16 vCPUs (AMD EPYC)."]}}